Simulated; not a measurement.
{"title": "Electromigration barriers: the Zr adatom on Al3Zr(111)", "crystal": {"formula": "Al3Zr", "structure": "L12", "space group": "Pm-3m (221)", "r²SCAN conventional cell's edges in Å, and its angles": [4.086, 4.086, 4.086, 90.0, 90.0, 90.0]}, "face": "An ideal cut, bare and relaxed, with no search for a reconstruction or segregation. It has Al and Zr outermost. Of the 5 densest lattice planes that were compared, this has the lowest r²SCAN surface energy, as the mean of a cut's two sides.", "method": "Plane-wave PAW DFT, in a periodic slab of 60 atoms, 9.6 Å thick, with its lowest layers held, about 15 Å of vacuum and a dipole correction, at the perfect crystal's lattice at 0 K, with no spin–orbit coupling or zero-point energy. The learned potential PET-MAD proposed the starting structures, and gives none of the values. Structures and vibrations are r²SCAN's, without spin, with 0.25 eV of Gaussian smearing and k-points about 0.21 Å⁻¹ apart. Energies are single points on an interpolated mesh that is twice as fine, extrapolated from 0.15 eV of smearing to none, each with a search for lower electronic and magnetic states at 0.36 Å⁻¹. PBEsol and RPBE take those structures, scaled to their own volumes of the crystal. The smooth cutoff's middle is 360 eV in r²SCAN and 360 eV in the others. The vibrations of form 2, the saddle of hop 3, the saddle of hop 4, the saddle of hop 5 and the saddle of hop 6 were run separately, in 7 minutes on an H100, and aren't among its listed runs.", "lab_check": "This method missed its lab check. The main method differed from 11 measured barriers of a metal's own adatom, on faces of Al, Cu, Ir, Rh and W, by 22% on average (9 too high), and gave no value for 1 more. Our limit for passing is 20%. Vacancies, formation energies and compounds' faces are unchecked.", "our_tests": "In r²SCAN, on pure metals, larger slabs moved 47 defects' easiest barriers on average by 5% of their mean size (0.29 eV at most, and 8 by over 10%), their formation energies by 10% (0.22 eV, and 22), and 39 activation energies by 4% (0.28 eV, and 7). Denser k-points moved barriers and activation energies by under 1% on average, and δD's prefactor by up to twofold. Compounds' faces weren't tested so. A search can miss a lower form or route. ", "about": "As this defect travels it carries 1 Zr atom with it. A migration barrier is the highest saddle of the lowest route found on which the defect advances without end, over the lowest form that has the same atoms, which needn't lie on that route. How much it carries depends on its number too, so the activation energy adds its formation energy, with atoms taken from or given to the bulk. That is an effective energy at 300 °C, with the chemical potentials that the bulk's single defects set at the exact composition. δD is its number per area in equilibrium, with its vibrations' entropy, times its diffusion coefficient and an atom's volume, on a terrace with no steps or thermal expansion. Neither δD nor the activation energy is given where it forms for under 0.15 eV in this slab, since a face with so cheap a defect wouldn't stay as it was cut. Rates are from classical harmonic transition-state theory, with the forms in equilibrium with each other, and are poor for barriers under about 0.15 eV. All methods use r²SCAN's vibrations of all the free atoms, in which any mode under 0.8 THz counts as that, but for a saddle's unstable one. Diffusion is that of a walk on the listed hops. A hop with no prefactor of its own takes that of r²SCAN's limiting one, and a form with no vibrations of its own takes the entropy of r²SCAN's lowest. The walk's count of parallel paths can be threefold off. The temperatures stand for a working chip, an accelerated test and the hottest step in making its wiring, at zero pressure. The current's force isn't calculated here. Lengths are in Å, volumes in Å³, charges in e and moments in μB. Bader charges are rough, and are left out where the program found their basins unstable. In r²SCAN the Zr adatom on (111) rests at 0 K as Zr on Al's site and Al adatom, which is 0.28 eV lower, and its barrier counts from there.", "search": {"about": "The potential tried the extra atom's hops, alone and in exchange with a neighbour. The defect could have at most two further misplaced atoms or empty sites, within about 5 Å, and no deeper than 1.6 Å. It sought no saddle over 7 eV. r²SCAN screened the likely hops by single points, and refined the lowest routes by climbing-image elastic bands.", "on the potential": {"forms": 8, "elastic bands": 153}, "in r²SCAN": {"single points": 17, "relaxations": 8, "elastic bands": 8}}, "supercell": [[0.0, 10.0094, 0.0], [-8.6684, 5.0047, 0.0], [0.0, 0.0, 24.0]], "top layers of the clean face, in r²SCAN": {"Al": {"mean Bader charge": -0.23}, "Zr": {"mean Bader charge": 0.92}}, "forms, with energies over each method's lowest": [{"form": 1, "energy, eV": {"r²SCAN": 0.0, "PBEsol": 0.0, "RPBE": 0.0}, "in r²SCAN": {"parts": [{"part": "Zr on Al's site", "site's depth under the top": 0.0, "neighbours": {"Al": "1 at 2.94, 2 at 2.98, 2 at 3.04, 2 at 3.23", "Zr": "2 at 3.00, 1 at 3.28"}, "Bader charge": 0.82}, {"part": "Al adatom", "height over the top": 1.75, "straight beneath": "no atom", "neighbours": {"Al": "2 at 2.56", "Zr": "1 at 2.94, 1 at 3.04"}, "Bader charge": -0.15}], "the parts' distances from each other, from an antisite's lattice site": [3.19], "structure": {"elements, in order": "Al18Zr6Al27Zr10", "positions": [[-1.4448, 4.1706, 6.5], [0.0, 1.6682, 6.5], [-7.2237, 9.1753, 6.5], [-4.3342, 2.5024, 8.8592], [-2.8895, 10.0094, 8.8592], [-1.4447, 2.5024, 8.8592], [-7.2237, 4.1706, 6.5], [-5.7789, 11.6776, 6.5], [-4.3342, 4.1706, 6.5], [-1.4448, 7.5071, 8.8592], [0.0, 5.0047, 8.8592], [-7.2237, 12.5118, 8.8592], [-4.3342, 9.1753, 6.5], [-2.8895, 6.6729, 6.5], [-1.4447, 9.1753, 6.5], [-7.2237, 7.5071, 8.8592], [-5.7789, 5.0047, 8.8592], [-4.3342, 7.5071, 8.8592], [-2.8895, 1.6682, 6.5], [-5.7789, 10.0094, 8.8592], [0.0, 6.6729, 6.5], [-2.8895, 5.0047, 8.8592], [-5.7789, 6.6729, 6.5], [0.0, 0.0, 8.8592], [-1.447, 0.8354, 11.2401], [-2.8899, 3.3383, 11.2376], [-4.336, 10.8429, 11.2376], [-1.4239, 4.1867, 13.5804], [0.0105, 1.6813, 13.6129], [-7.2433, 9.1616, 13.6103], [-2.9667, 9.7767, 15.9633], [-1.282, 2.6852, 15.9629], [-7.2069, 10.8476, 11.2184], [0.0036, 8.3558, 11.2174], [-1.4426, 5.8377, 11.2075], [-7.2216, 4.1693, 13.6622], [-5.7693, 11.7413, 13.7041], [-4.3846, 4.1303, 13.7041], [-1.4278, 7.483, 16.1108], [0.029, 5.0327, 16.0848], [-7.2295, 12.5027, 16.1073], [-4.3293, 5.8221, 11.2184], [-5.7769, 8.3398, 11.2076], [-7.2345, 5.8283, 11.2173], [-4.3377, 9.149, 13.5805], [-2.8875, 6.6965, 13.6104], [-1.451, 9.1594, 13.613], [-7.1947, 7.5042, 16.1108], [-5.7742, 5.0139, 16.1072], [-4.3442, 7.4676, 16.0848], [-2.0344, 1.1745, 17.8844], [0.0107, 3.3435, 11.233], [-2.8849, 1.6655, 13.6076], [-5.7954, 9.9709, 15.8278], [-5.7804, 3.3373, 11.2555], [0.0088, 6.6726, 13.5302], [-2.8645, 5.0378, 15.8278], [-2.8902, 8.3283, 11.233], [-5.7743, 6.6654, 13.5302], [-0.0471, 0.0271, 15.892], [-4.2699, 2.4651, 16.4724]]}}}, {"form": 2, "energy, eV": {"r²SCAN": 0.09, "PBEsol": 0.08, "RPBE": 0.08}, "in r²SCAN": {"parts": [{"part": "Zr on Al's site", "site's depth under the top": 0.0}, {"part": "Al adatom", "height over the top": 1.88, "straight beneath": "no atom", "neighbours": {"Al": "2 at 2.57", "Zr": "1 at 2.93, 1 at 3.24"}}], "the parts' distances from each other, from an antisite's lattice site": [3.12], "its vibrations' entropy over form 1's, in k": 0.9, "its share of these defects at 300 °C": 0.28}}, {"form": 3, "energy, eV": {"r²SCAN": 0.28, "PBEsol": 0.35, "RPBE": 0.33}, "in r²SCAN": {"parts": [{"part": "Zr adatom", "height over the top": 1.51, "straight beneath": "Zr, 4.0 down", "neighbours": {"Al": "3 at 2.66"}}]}}, {"form": 4, "energy, eV": {"r²SCAN": 0.41, "PBEsol": 0.58, "RPBE": 0.54}, "in r²SCAN": {"parts": [{"part": "Zr adatom", "height over the top": 1.83, "straight beneath": "Zr, 6.7 down", "neighbours": {"Al": "3 at 2.67"}, "moment": 1.55}]}}, {"form": 5, "energy, eV": {"r²SCAN": 0.63, "PBEsol": 0.72, "RPBE": 0.71}, "in r²SCAN": {"parts": [{"part": "Zr adatom", "height over the top": 1.98, "straight beneath": "no atom", "neighbours": {"Zr": "1 at 2.69", "Al": "1 at 2.73, 1 at 3.10, 1 at 3.13"}, "moment": 1.49}]}}], "hops, with energies likewise": [{"hop": 1, "from form": 5, "to form": 5, "moves": ["Zr goes 1.37 Å"], "saddle, eV": {"r²SCAN": 0.67, "PBEsol": 0.74, "RPBE": 0.74}, "r²SCAN Vineyard prefactor from form 1, THz": 13.0}, {"hop": 2, "from form": 5, "to form": 5, "moves": ["Zr goes 1.17 Å"], "saddle, eV": {"r²SCAN": 0.63, "PBEsol": 0.73, "RPBE": 0.72}}, {"hop": 3, "from form": 5, "to form": 4, "moves": ["Zr goes 2.28 Å"], "saddle, eV": {"r²SCAN": 0.65, "PBEsol": 0.74, "RPBE": 0.72}, "r²SCAN Vineyard prefactor from form 1, THz": 15.0, "note": "To within 0.15 Å, its saddle is also that of this hop in another orientation, and they share its rate in the diffusion."}, {"hop": 4, "from form": 5, "to form": 3, "moves": ["Zr goes 2.41 Å"], "saddle, eV": {"r²SCAN": 0.72, "PBEsol": 0.81, "RPBE": 0.79}, "r²SCAN Vineyard prefactor from form 1, THz": 13.0, "note": "To within 0.15 Å, its saddle is also that of hops 5 and 6, and they share its rate in the diffusion."}, {"hop": 5, "from form": 5, "to form": 3, "moves": ["Zr goes 3.55 Å"], "saddle, eV": {"r²SCAN": 0.72, "PBEsol": 0.81, "RPBE": 0.79}, "r²SCAN Vineyard prefactor from form 1, THz": 13.0, "note": "To within 0.15 Å, its saddle is also that of hops 4 and 6, and they share its rate in the diffusion."}, {"hop": 6, "from form": 3, "to form": 4, "moves": ["Zr goes 3.35 Å"], "saddle, eV": {"r²SCAN": 0.72, "PBEsol": 0.81, "RPBE": 0.79}, "r²SCAN Vineyard prefactor from form 1, THz": 13.0, "note": "To within 0.15 Å, its saddle is also that of hops 4 and 5, and they share its rate in the diffusion."}], "directions": {"in any direction": {"the hops in one period of r²SCAN's route, each in some orientation and sense": [1, 3, 3], "limiting hop": {"r²SCAN": 1, "PBEsol": 3, "RPBE": 1}, "migration barrier, eV": {"r²SCAN": 0.67, "PBEsol": 0.74, "RPBE": 0.74, "spread": "0.07 eV, or 9% of their mean size"}, "form 1 isn't on this route, whose barrier from its own lowest form is, in eV": {"r²SCAN": 0.26, "PBEsol": 0.16, "RPBE": 0.2}, "each method's limiting saddle over the plain Zr adatom on (111), eV": {"r²SCAN": 0.39, "PBEsol": 0.39, "RPBE": 0.41}, "activation energy, with its formation, eV": {"r²SCAN": 3.27, "PBEsol": 3.29, "RPBE": 3.06, "spread": "0.23 eV, or 7% of their mean size"}, "rates": {"r²SCAN unstable mode, i THz": 0.5, "r²SCAN Vineyard prefactor from form 1, in the fixed cell, THz": 13.0, "prefactor in a method with another limiting hop or lowest form, from r²SCAN's vibrations of those, as used, THz": {"PBEsol": 15.0}, "log10 of the passages over one such saddle each way, per second, over the number of defects in the lowest form": {"100 °C": {"r²SCAN": 4.0, "PBEsol": 3.2, "RPBE": 3.1, "spread": 0.9}, "300 °C": {"r²SCAN": 7.2, "PBEsol": 6.7, "RPBE": 6.6, "spread": 0.6}, "400 °C": {"r²SCAN": 8.1, "PBEsol": 7.6, "RPBE": 7.6, "spread": 0.5}}}, "log10 of the defect's own diffusion coefficient at 300 °C, in cm²/s": {"r²SCAN": -8.0, "PBEsol": -8.8, "RPBE": -8.7}, "log10 of δD, in cm³/s": {"100 °C": {"r²SCAN": -53.4, "PBEsol": -54.6, "RPBE": -51.1, "spread": 3.5}, "300 °C": {"r²SCAN": -38.1, "PBEsol": -39.0, "RPBE": -36.6, "spread": 2.4}, "400 °C": {"r²SCAN": -33.8, "PBEsol": -34.7, "RPBE": -32.6, "spread": 2.1}}, "limiting saddle, in r²SCAN": {"moving atoms": [{"element": "Zr", "off the straight line": 0.03, "neighbours": {"Zr": "1 at 2.65", "Al": "2 at 2.85"}, "Bader charge": 0.4, "moment": 1.46}], "structure": {"elements, in order": "Al18Zr6Al27Zr10", "positions": [[-1.4448, 4.1706, 6.5], [0.0, 1.6682, 6.5], [-7.2237, 9.1753, 6.5], [-4.3342, 2.5024, 8.8592], [-2.8895, 10.0094, 8.8592], [-1.4447, 2.5024, 8.8592], [-7.2237, 4.1706, 6.5], [-5.7789, 11.6776, 6.5], [-4.3342, 4.1706, 6.5], [-1.4448, 7.5071, 8.8592], [0.0, 5.0047, 8.8592], [-7.2237, 12.5118, 8.8592], [-4.3342, 9.1753, 6.5], [-2.8895, 6.6729, 6.5], [-1.4447, 9.1753, 6.5], [-7.2237, 7.5071, 8.8592], [-5.7789, 5.0047, 8.8592], [-4.3342, 7.5071, 8.8592], [-2.8895, 1.6682, 6.5], [-5.7789, 10.0094, 8.8592], [0.0, 6.6729, 6.5], [-2.8895, 5.0047, 8.8592], [-5.7789, 6.6729, 6.5], [0.0, 0.0, 8.8592], [-1.4367, 0.834, 11.2263], [-2.887, 3.3416, 11.2256], [-4.3398, 10.8442, 11.2237], [-1.4004, 4.1456, 13.5865], [0.0053, 1.679, 13.6244], [-7.2299, 9.1659, 13.6249], [-4.3126, 2.5069, 16.196], [-2.8727, 10.0014, 16.1473], [-1.3988, 2.4936, 16.1302], [-7.2192, 10.8369, 11.2263], [-0.0033, 8.346, 11.2232], [-1.4481, 5.8344, 11.2257], [-7.2151, 4.1556, 13.6278], [-5.784, 11.7007, 13.6309], [-4.3696, 4.1405, 13.5833], [-1.4373, 7.4876, 16.1918], [0.0306, 4.9704, 16.1307], [-7.2092, 12.501, 16.1469], [-4.3321, 5.8379, 11.2189], [-5.7748, 8.3441, 11.2193], [-7.2239, 5.834, 11.2193], [-4.3165, 9.1757, 13.6289], [-2.8809, 6.7201, 13.5846], [-1.4666, 9.1689, 13.63], [-7.2231, 7.5076, 16.1277], [-5.8023, 5.0047, 16.1253], [-4.3448, 7.5251, 16.1348], [0.0099, 3.331, 11.2288], [-2.8908, 1.6764, 13.5798], [-5.7633, 10.017, 15.8535], [-5.788, 3.3321, 11.2414], [-0.0072, 6.6705, 13.5785], [-2.8611, 4.9882, 15.7298], [-2.8902, 8.3515, 11.2415], [-5.7662, 6.6662, 13.5737], [0.0013, -0.0165, 15.8524], [4.8202, 0.5331, 18.1272]]}}}}, "for reference, copper's adatom on (111), calculated alike": {"migration barrier, eV": {"r²SCAN": 0.05, "PBEsol": 0.05, "RPBE": 0.05}, "activation energy, with its formation, eV": {"r²SCAN": 0.94, "PBEsol": 0.99, "RPBE": 0.75}}, "doubts": ["Some of these results are doubtful; see the notes after them."], "notes_on_the_results": {"doubts": ["The search found other magnetic states, lower by up to 0.22 eV in r²SCAN, 0.03 eV in PBEsol and 0.07 eV in RPBE. Their energies are used, but their structures weren't relaxed again. r²SCAN tends to overstate metals' magnetism."]}, "run_times": ["r²SCAN relaxation of the crystal, and its stresses in each functional, in the DFT code (4 atoms): 23 s on 16 vCPUs (AMD EPYC).", "r²SCAN relaxation of the clean face in the DFT code (20 atoms): 18 s on 16 vCPUs (Intel Xeon).", "r²SCAN relaxation, 7 runs (60 to 61 atoms): 10 to 72 s each on 16 vCPUs (AMD EPYC, Intel Xeon, Intel Xeon 6975P-C).", "r²SCAN single point, with a search for lower electronic states, in the DFT code (60 atoms): 73 s on 16 vCPUs (AMD EPYC).", "PBEsol single point, with a search for lower electronic states, in the DFT code (60 atoms): 128 s on 16 vCPUs (Intel Xeon).", "RPBE single point, with a search for lower electronic states, in the DFT code (60 atoms): 67 s on 16 vCPUs (Intel Xeon 6975P-C).", "r²SCAN vibrations in the DFT code (60 atoms): 326 s on 16 vCPUs (Intel Xeon).", "search for forms and paths on a learned potential (61 atoms): 471 s on 16 vCPUs (Intel Xeon).", "r²SCAN single points on proposed structures in the DFT code, 3 runs (61 atoms): 55 to 136 s each on 16 vCPUs (AMD EPYC, Intel Xeon).", "r²SCAN climbing-image elastic band in the DFT code, 2 runs (61 atoms): 110 to 174 s each on 16 vCPUs (AMD EPYC).", "r²SCAN relaxation, 2 runs (61 atoms): 10 to 13 s each on one H100.", "r²SCAN climbing-image elastic band in the DFT code, 6 runs (61 atoms): 17 to 31 s each on one H100.", "r²SCAN single point, with a search for lower electronic states, in the DFT code, 11 runs (61 atoms): 17 to 36 s each on one H100.", "PBEsol single point, with a search for lower electronic states, in the DFT code, 11 runs (61 atoms): 12 to 19 s each on one H100.", "RPBE single point, with a search for lower electronic states, in the DFT code, 11 runs (61 atoms): 12 to 22 s each on one H100.", "r²SCAN vibrations, for some of the atoms, in the DFT code, 4 runs (61 atoms): 41 to 48 s each on one H100."]}